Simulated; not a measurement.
{"formula": "AgAu6Ga2", "space_group": "Amm2", "property": "orbital make-up of the electronic states", "method": {"name": "r²SCAN, with Löwdin's projections of the states", "program": "our DFT code", "known_error": "In our tests on 61 crystals, our DFT code and VASP agreed within 0.05 eV on a centre and 1 point on a share nine times in ten, but another choice of orbitals often changes a share by 10 to 60% of itself, and typically moves a centre by 0.1 eV, or by 0.3 for an early metal's d and 0.7 for a metal's p."}, "notes": ["Our DFT code projects the states on free atoms' orbitals, made orthogonal by Löwdin's method, and our own script averages over energy, so counts and shares are approximate.", "A shell's centre is the mean energy of the middle 80% of its filled states, over all its element's atoms, and its marks are the means around their 10% and 90% points. Its count includes its share of the bonds, so a formally empty shell has one too.", "Energies are from the Fermi level, and states are counted down to −12 eV, or −17 for Ga 4s and Ga 4p. A shell may have gaps between its marks, so its centre is a mean and needn't be a level. Weight in a distant band can pull a mark far out, and the centre too.", "Densities of states are of both spins, and are converged to about 5%, except beside narrow peaks and in dips. Those at the Fermi level are averaged over about 0.1 eV, so beside a steep edge they take in its tail.", "These states are calculated without spin–orbit coupling, which would split Au 5d."], "caution": "Some of these results are doubtful; see the notes after them.", "structure": {"cell": {"a": 2.978, "b": 11.921, "c": 8.859}, "sites": [["Ag", "2a", 0, 0, 0], ["Au", "2a", 0, 0, 0.4469], ["Au", "2b", 0.5, 0, 0.7217], ["Au", "4d", 0, 0.1956, 0.8339], ["Au", "4e", 0.5, 0.1219, 0.2135], ["Ga", "4e", 0.5, 0.1928, 0.5435]], "relaxed_in": "r²SCAN", "starting_structure": "a calculated one from the Alexandria database"}, "values": {"filled_shells": {"Ag 4d": {"electrons_per_atom": 9.8, "centre_eV": -4.59, "lower_mark_eV": -6.2, "upper_mark_eV": -2.9}, "Au 5d": {"electrons_per_atom": 9.7, "centre_eV": -4.59, "lower_mark_eV": -6.5, "upper_mark_eV": -2.7}, "Ga 4s": {"electrons_per_atom": 1.4, "centre_eV": -6.35, "lower_mark_eV": -9.7, "upper_mark_eV": -1.1}, "Ga 4p": {"electrons_per_atom": 2.3, "centre_eV": -4.2, "lower_mark_eV": -7.9, "upper_mark_eV": -0.6}}, "states_at_the_fermi_level_per_eV_per_atom": 0.28, "mean_states_per_eV_per_atom_in_ranges_from_the_fermi_level": {"−1.5 to 0 eV": 0.32, "−0.3 to 0 eV": 0.31, "0 to 0.3 eV": 0.26, "0 to 1.5 eV": 0.26}, "shares_at_the_fermi_level_percent": {"Ga 4p": 28, "Au 5d": 20, "Ga 4s": 9, "Ag 4d": 2, "the rest": 41}, "states_at_the_fermi_level_per_eV_per_atom_of_its_element": {"Ag 4d": 0.049, "Au 5d": 0.085, "Ga 4s": 0.12, "Ga 4p": 0.36}}, "ground_state": {"method": "r²SCAN", "program": "our DFT code", "energy_above_hull_meV_per_atom": 85, "magnetic_order": "none"}, "notes_on_the_results": {"notes": ["Within 1.5 eV of the Fermi level the density of states, per eV and atom and averaged over about 0.1 eV, is highest (0.38) at −0.80 eV. Within 1.5 eV of the Fermi level it is lowest (0.21) at +0.70 eV.", "The rest of the states lies in shells that aren't named, such as most elements' outer s, or in no orbital, as between the atoms. At the Fermi level it is so large that the named shells are a poor description. Most metals' empty p shells aren't projected on, so their neighbours' counts and shares take in part of that weight."]}, "run_times": {"this_property": ["Our DFT code, r²SCAN single point with density of states (9 atoms, 300 k-points, 2,200-point k-mesh for the density of states): 37 s on 16 vCPUs (AMD EPYC)."]}}